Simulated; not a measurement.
{"property": "core-level binding energies and their shifts (XPS)", "surface": "bare Mo(110)", "species": "CF3COOH (trifluoroacetic acid), adsorbed whole. 1 of its C is bonded to 1 Mo of the surface; 1 of its O is bonded to 2 Mo of the surface; 1 of its O is bonded to 1 Mo of the surface.", "structure_from": "r²SCAN+rVV10 in our DFT code relaxed it, after a search with a learned potential. It's the lowest structure found in which the adsorbate stays whole, and its reactions, which may lead lower, weren't searched for. In that functional it lies at -2.39 eV from the clean slab and the free adsorbate.", "series": ["Core levels after adsorption of the carboxylic acids, RCOOH, on bare Mo(110), changing the group R", "Core levels after adsorption of CF3COOH on the close-packed faces of bare metals, changing the metal", "Core levels after adsorption of CF3COOH on the metals, nitrides and oxides that meet in selective deposition, changing the surface"], "slab": "The slab was cut from the bulk crystal, with 4 atomic layers. The lowest 2 are held at the bulk's places. Here its cell has 64 Mo, 2 O, 2 C, 3 F and H in all, on 1.12 nm², which makes 0.89 of the added species per nm².", "definition": "A binding energy is the energy that takes one electron out of that atom's core shell, with the other electrons relaxed and the nuclei held, as in the main line of an X-ray photoelectron spectrum (XPS). It counts from the Fermi level. For a shift from a gas, the clean face's work function is added. A shift is this line less the other, so that a positive one is a higher binding energy. Its initial-state part is the change in the depth of the shell's Kohn–Sham level without a hole, and its final-state part is the rest, which is negative where the hole is better screened. Satellites, multiplets and vibrations are left out.", "method": "Plane-wave PAW DFT in VASP 6.6.1, in r²SCAN, RPBE and PBEsol, all on that one structure, with a cutoff of 450 eV, real-space projectors, Gaussian smearing of 0.15 eV, a Γ-centred 3×3 mesh, and the Coulomb kernel cut off across the vacuum. The PAW files are Mo_sv, O, C, F and H. Each energy is the difference of two self-consistent total energies, with and without the hole (ΔSCF). The hole is spherical and has no spin, and the rest of the core is frozen. The runs have no spin. The electron goes to the Fermi level. Our own classical correction, for a charge and its mirror image with the calculated dipole, takes out the repulsion of the hole's periodic images. Charges are Bader's, from critic2, and count the hole's own. They're only a rough guide to a shift, since a hole makes its atom's basin swell, and the border between two atoms of one element moves easily. So a species' gain of Bader electrons overstates what the hole draws from the slab, most of all where its atom is bonded to the surface. A bond here is a distance within about 0.4 Å of the sum of two covalent radii.", "scale": "The calculation gives only differences, so each functional is made to match one measured line of each element, which no shift depends on: O 1s at 539.9 eV in H2O gas (as given by Ozaki et al., 2016); C 1s at 290.84 eV in CH4 gas (as given by Wang and Chong, 2025); F 1s at 694.31 eV in HF gas (as given by Beach, 1985); Mo 3d5/2 at 227.9 eV from the Fermi level in molybdenum (as given by the X-Ray Data Booklet).", "known_errors": "Our lab check was on faces of metals, clean and with atoms or small molecules. r²SCAN missed 19 measured shifts of the substrate's own top atoms by 0.07 eV on average, or 20% of their mean size (RPBE by 0.06 eV and PBEsol by 0.06 eV), and by 0.1 at most, and had the right sign in 15 of the 15 of 0.2 eV or more. It missed 34 binding energies by 0.20 eV on average, or 0.05% (RPBE by 0.26 eV and PBEsol by 0.27 eV), and by 0.7 at most. In a change of those from one species or surface to another it missed by 0.29 eV, or 23% of the changes' mean size. That met our own marks. It had no case like this one, with such a species on this sort of substrate, so these values' errors may be larger. On the molecules by which we chose the PAW files, r²SCAN's shifts differed on average from those of all-electron PySCF, whose whole core relaxes, by 0.03 eV for O (2%; 8 molecules; 0.05 eV in the final-state part alone), 0.05 eV for C (1%; 10 molecules; 0.03 eV in the final-state part alone), 0.03 eV for F (3%; 8 molecules; 0.01 eV in the final-state part alone) and 0.17 eV for Mo (3%; 4 molecules; 0.04 eV in the final-state part alone). In tests on Al, Cu or Ru, a line moved by 0.02 eV on average and 0.07 at most with the holes twice as far apart, at the same coverage (6 holes, in PBEsol); by 0.01 eV on average and 0.02 at most with a finer k-mesh (6 holes, in PBEsol); by 0.04 eV on average and 0.14 at most with a cutoff of 600 eV and exact projectors (6 holes, in r²SCAN). At the top of a tall species the holes' distance moved one by 0.11 eV. No thicker slab of a metal was tested. No shift of a surface species from a free molecule was checked against measurements, and such a one also has the error of the face's vacuum level. The lines are for this coverage, and include the field of the species in the other cells. In three PBEsol tests outside metals, a quarter of the coverage moved a line by 0.14 to 0.37 eV, or 14 to 27% of the species' change to the vacuum level. A line also depends on its structure: bonds 0.02 Å shorter moved one molecule's Hf 4f by 0.22 eV.", "substrate": {"about": "Its own lines are of a hole in a supercell of 64 atoms of the bulk crystal, at the slab's calculated lattice. The scales' crystals have lattices of their own, so even a pure metal's line can differ a little from the one that sets its scale.", "binding_energy_eV": {"Mo 3d5/2": {"r²SCAN": 227.9, "RPBE": 227.9, "PBEsol": 227.9}}, "clean_face's_work_function_eV": {"r²SCAN": 4.63, "RPBE": 4.45, "PBEsol": 4.74}, "work_function_with_the_species_in_r²SCAN_eV": 4.7}, "lines": [{"line": "O 1s", "atom": "O1", "which_is": "O in CF3COOH, bonded to C, and to 2 Mo of the surface", "atoms_like_it_with_itself": 1, "bond_lengths_ang": {"C": [1.41], "surface Mo": [2.15, 2.17]}, "height_over_the_clean_face's_outermost_heavy_atom_ang": 1.6, "binding_energy_eV": {"r²SCAN": 531.42, "RPBE": 531.43, "PBEsol": 531.62}, "shifts": [{"from": "free CF3COOH's O bonded to C", "eV": {"PBEsol": -3.12}, "initial-state_part_in_r²SCAN_eV": 0.65, "final-state_part_in_r²SCAN_eV": -4.06}], "in_r²SCAN": {"bader_charge_without_and_with_the_hole_e": [-1.16, -0.75], "species'_gain_of_bader_electrons_with_the_hole": 0.57, "correction_for_the_hole's_images_already_included_eV": -0.01}}, {"line": "C 1s", "atom": "C2", "which_is": "C in CF3COOH, bonded to 2 O and C, and to Mo of the surface", "atoms_like_it_with_itself": 1, "bond_lengths_ang": {"O": [1.41, 1.46], "C": [1.52], "surface Mo": [2.21]}, "height_over_the_clean_face's_outermost_heavy_atom_ang": 1.9, "binding_energy_eV": {"r²SCAN": 286.65, "RPBE": 286.61, "PBEsol": 286.75}, "shifts": [{"from": "free CF3COOH's C bonded to 2 O and C", "eV": {"r²SCAN": -5.11, "RPBE": -4.96, "PBEsol": -4.75}, "initial-state_part_in_r²SCAN_eV": -1.22, "final-state_part_in_r²SCAN_eV": -3.89}], "in_r²SCAN": {"bader_charge_without_and_with_the_hole_e": [0.75, -0.05], "species'_gain_of_bader_electrons_with_the_hole": 0.64, "correction_for_the_hole's_images_already_included_eV": -0.01}}, {"line": "F 1s", "atom": "F3", "which_is": "F in CF3COOH, bonded to C", "atoms_like_it_with_itself": 3, "bond_lengths_ang": {"C": [1.34]}, "height_over_the_clean_face's_outermost_heavy_atom_ang": 3.6, "binding_energy_eV": {"r²SCAN": 687.7, "RPBE": 687.63, "PBEsol": 687.61}, "shifts": [{"from": "free CF3COOH's F bonded to C", "eV": {"r²SCAN": -2.24, "RPBE": -2.28, "PBEsol": -2.18}, "initial-state_part_in_r²SCAN_eV": -0.26, "final-state_part_in_r²SCAN_eV": -1.98}], "in_r²SCAN": {"bader_charge_without_and_with_the_hole_e": [-0.67, 0.05], "species'_gain_of_bader_electrons_with_the_hole": 0.37, "range_of_the_like_atoms'_initial-state_shifts_from_this_one_eV": [-0.03, 0.1], "correction_for_the_hole's_images_already_included_eV": -0.14}}, {"line": "O 1s", "atom": "O4", "which_is": "O in CF3COOH, bonded to H and C, and to Mo of the surface", "atoms_like_it_with_itself": 1, "bond_lengths_ang": {"H": [0.97], "C": [1.46], "surface Mo": [2.24]}, "height_over_the_clean_face's_outermost_heavy_atom_ang": 2.2, "binding_energy_eV": {"r²SCAN": 533.35, "RPBE": 533.3, "PBEsol": 533.39}, "shifts": [{"from": "free CF3COOH's O bonded to H and C", "eV": {"r²SCAN": -3.38, "RPBE": -3.42, "PBEsol": -3.19}, "initial-state_part_in_r²SCAN_eV": -0.05, "final-state_part_in_r²SCAN_eV": -3.33}], "in_r²SCAN": {"bader_charge_without_and_with_the_hole_e": [-1.19, -0.83], "species'_gain_of_bader_electrons_with_the_hole": 0.52, "correction_for_the_hole's_images_already_included_eV": -0.01}}, {"line": "C 1s", "atom": "C5", "which_is": "C in CF3COOH, bonded to 3 F and C", "atoms_like_it_with_itself": 1, "bond_lengths_ang": {"F": [1.34, 1.34, 1.36], "C": [1.52]}, "height_over_the_clean_face's_outermost_heavy_atom_ang": 3.3, "binding_energy_eV": {"r²SCAN": 291.64, "RPBE": 291.38, "PBEsol": 291.42}, "shifts": [{"from": "free CF3COOH's C bonded to 3 F and C", "eV": {"r²SCAN": -2.86, "RPBE": -2.9, "PBEsol": -2.76}, "initial-state_part_in_r²SCAN_eV": -0.47, "final-state_part_in_r²SCAN_eV": -2.39}], "in_r²SCAN": {"bader_charge_without_and_with_the_hole_e": [1.83, 0.85], "species'_gain_of_bader_electrons_with_the_hole": 0.51, "correction_for_the_hole's_images_already_included_eV": -0.08}}, {"line": "Mo 3d5/2", "atom": "Mo6", "which_is": "surface Mo bonded to 10 Mo, and to O of the species", "atoms_like_it_with_itself": 3, "bond_lengths_ang": {"Mo": "2.67 to 3.28", "species O": [2.15]}, "height_over_the_clean_face's_outermost_heavy_atom_ang": 0.0, "binding_energy_eV": {"r²SCAN": 227.85, "RPBE": 227.83, "PBEsol": 227.83}, "shifts": [{"from": "the substrate's own line", "eV": {"r²SCAN": -0.04, "RPBE": -0.07, "PBEsol": -0.06}, "initial-state_part_in_r²SCAN_eV": 0.11, "final-state_part_in_r²SCAN_eV": -0.15}], "in_r²SCAN": {"bader_charge_without_and_with_the_hole_e": [0.23, -0.2], "correction_for_the_hole's_images_already_included_eV": 0.0}}, {"line": "Mo 3d5/2", "atom": "Mo7", "which_is": "surface Mo bonded to 10 Mo, and to C of the species", "atoms_like_it_with_itself": 1, "bond_lengths_ang": {"Mo": "2.66 to 3.28", "species C": [2.21]}, "height_over_the_clean_face's_outermost_heavy_atom_ang": 0.0, "binding_energy_eV": {"r²SCAN": 227.59, "RPBE": 227.57, "PBEsol": 227.57}, "shifts": [{"from": "the substrate's own line", "eV": {"r²SCAN": -0.31, "RPBE": -0.32, "PBEsol": -0.33}, "initial-state_part_in_r²SCAN_eV": -0.19, "final-state_part_in_r²SCAN_eV": -0.12}], "in_r²SCAN": {"bader_charge_without_and_with_the_hole_e": [0.19, -0.27], "correction_for_the_hole's_images_already_included_eV": 0.0}}], "agreement_of_the_functionals": {"shifts_whose_sign_they_agree_on": 6, "shifts_whose_sign_they_disagree_on": 0, "other_shifts_within_0.1_eV_of_zero_in_one_or_more": 1, "their_mean_span": "0.17 eV, or 7% of the shifts' mean size"}, "clean_face's_top_atoms'_binding_energies_in_r²SCAN_eV": ["Mo bonded to 10 Mo, 0.0 Å deep: 227.71", "Mo bonded to 14 Mo, 2.1 Å deep: 228.03"], "structure": {"about": "In Å, with z along the outward normal. The atoms with lines are numbered, and the rest of the species and the slab's nearest atoms follow.", "cell_ang": [[10.891, 0.0, 0.0], [-3.63, 10.268, 0.0], [0.0, 0.0, 21.0]], "atoms": ["O1 0.00 0.00 0.00", "C2 0.07 -1.37 0.30", "F3 -0.66 -2.92 1.93", "O4 1.46 -1.73 0.54", "C5 -0.66 -1.62 1.62", "Mo6 1.33 0.48 -1.62", "Mo7 -0.56 -2.21 -1.65", "F -0.05 -0.97 2.64", "F -1.93 -1.19 1.58", "H 1.87 -1.08 1.13", "Mo -1.43 0.48 -1.56", "Mo 2.25 -2.16 -1.51", "Mo 0.37 -4.71 -1.65", "Mo -1.46 -3.45 -3.83", "Mo 2.21 1.74 -3.80", "Mo 4.00 0.46 -1.64", "Mo 0.39 -0.85 -3.75", "Mo -3.25 -2.13 -1.64", "Mo 0.39 3.05 -1.66", "Mo 1.28 -3.41 -3.77", "Mo 3.10 -0.84 -3.76", "Mo -2.34 -0.85 -3.76", "Mo -2.36 -4.70 -1.66", "Mo -0.52 1.71 -3.76", "Mo 3.11 3.00 -1.64"]}, "run_times": ["the ground state of a slab in VASP, in PBEsol and then RPBE and then r²SCAN (72 atoms): 2,096 s on 16 vCPUs (Intel Xeon).", "a core hole of a slab in VASP, in PBEsol and then RPBE and then r²SCAN, 7 runs (72 atoms): 1,606 to 4,098 s each on 16 vCPUs (AMD EPYC, Intel Xeon)."]}